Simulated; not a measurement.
{"formula": "Ta6FeAs2", "space_group": "P-62m", "property": "relaxed structure and formation energy", "method": {"name": "r²SCAN", "program": "dft", "known_error": "On magnetic metals in our tests, it missed measured formation enthalpies by 0.08 eV per atom and volumes by 2% on average. Its competing phases and elements may have used any of our builds. Put on one zero, their energies agreed within 0.13 meV per atom in nine of ten, but about one magnetic run in fifty ended in another state."}, "notes": ["A learned potential took the relaxation's first steps, and DFT finished it. No distortion of lower symmetry was looked for, except any that an order of spins or orbitals brings, so the crystal may be unstable against one.", "The values with spin–orbit coupling rest on a further run, with no atom moved and the spins started along c. All the others leave it out.", "The hull is built from a list of measured and predicted phases of these elements, in the same method. Most of those were relaxed by a learned potential and then loosely by DFT, which in a few left the potential's cell as it was.", "In our tests the cohesive energies of 22 transition metals missed by 0.4 eV per atom on average, and a compound carries its elements' errors in proportion.", "The states at the Fermi level are averaged over about 0.1 eV.", "A label such as Ta1 counts that element's sites, in the structure's order.", "The formation energy is relative to bcc Ta, ferromagnetic bcc Fe and black As (not its usual form).", "Our list of phases has no other structure of this formula, so none was compared.", "r²SCAN puts the magnetic metals Cr, Fe and Co too low in energy beside many of their compounds, so one that has been made can seem unstable, most of all where that element is among its competing phases. In our tests, the formation energies of CoSb, Co₂P, Zr₂Co, HfCo₂, FeGe, FeSi and Cr₃Si lay about 0.1 to 0.2 eV per atom above measured ones, but those of Pt's alloys with Cr or Fe (CrPt₃, FePt, FePt₃ and Fe₃Pt) lay about as far below."], "caution": "Some of these results are doubtful; see the notes after them.", "values": {"formation_energy_eV_per_atom": -0.287, "energy_above_hull_meV_per_atom": 76, "cohesive_energy_eV_per_atom": 6.75, "band_gap_eV": 0.0, "states_at_fermi_level_per_eV_per_atom": 0.61, "unenhanced_sommerfeld_coefficient_mJ_per_K2_per_mol_of_atoms": 1.45, "density_g_per_cm3": 14.58, "volume_Å3_per_atom": 16.34, "magnetic_order": "antiferromagnetic", "kind_of_order_is_decided_in_this_method": false, "net_moment_μB_per_formula_unit": 0.0, "formation_energy_with_spin_orbit_eV_per_atom": -0.296, "band_gap_with_spin_orbit_eV": 0.0, "states_at_fermi_level_with_spin_orbit_per_eV_per_atom": 0.6, "dimensions_of_bonding": 3, "is_polar": false, "nearest_neighbours_Å": {"Ta–Fe": 2.45, "Ta–As": 2.7}, "neighbours": {"Ta1": "4 As at 2.73 Å, 1 Fe at 2.88 Å and 12 Ta (6 at 2.96 to 3.04 and 6 at 3.41 to 3.70 Å)", "Ta2": "2 Fe at 2.45 Å (89° apart), 2 As at 2.70 Å and 10 Ta (8 at 2.96 to 3.04 and 2 at 3.41 Å)", "Fe": "9 Ta (6 at 2.45 and 3 at 2.88 Å)", "As": "9 Ta (3 at 2.70 and 6 at 2.73 Å)"}, "shortest_distances_of_other_pairs_Å": {"Fe–Fe": 3.41}, "lowest_mixture_of_other_formulas": [{"formula": "Ta3As", "space_group": "P4_2/n", "share_of_atoms": 0.762, "formation_energy_eV_per_atom": -0.402, "structure_is_from": "the Materials Project"}, {"formula": "TaFe2", "space_group": "P6_3/mmc", "share_of_atoms": 0.167, "formation_energy_eV_per_atom": -0.083, "structure_is_from": "the Materials Project"}, {"formula": "Ta5As4", "space_group": "I4/m", "share_of_atoms": 0.071, "formation_energy_eV_per_atom": -0.597, "structure_is_from": "the Materials Project"}], "energy_above_that_mixture_meV_per_atom": 76}, "structure": {"cell": {"a": 7.052, "c": 3.414}, "sites": [["Ta", "3f", 0.4086, 0, 0], ["Ta", "3g", 0.7516, 0, 0.5], ["Fe", "1a", 0, 0, 0], ["As", "2d", "1/3", "2/3", 0.5]], "relaxed_in": "r²SCAN", "before_relaxation": {"source": "a calculated one from the Alexandria database", "space_group": "P-62m", "cell": {"a": 7.11, "c": 3.421}, "sites": [["Ta", "3f", 0.406, 0, 0], ["Ta", "3g", 0.7514, 0, 0.5], ["Fe", "1a", 0, 0, 0], ["As", "2d", "1/3", "2/3", 0.5]]}}, "notes_on_the_results": {"notes": ["Through its 4 As, Ta1 shares edges with 8 Ta, and corners with 16 Ta (Ta–As–Ta 68 to 141°). Through its 2 As, Ta2 shares edges with 2 Ta, and corners with 12 Ta (Ta–As–Ta 68 to 141°). That count leaves out Fe.", "The magnetic order is undecided, since the lowest states are too close to rank with confidence. DFT often gives a metal weak moments that the real one lacks, so this one's may not be real."]}, "run_times": {"relaxation_and_ground_state": ["The learned potential PET-OMat, first guess at the structure, which DFT may not use (9 atoms): 10 s on 4 vCPUs (AMD EPYC).", "r²SCAN single point, 13 runs: from 9 s (9 atoms, 250 k-points, light settings) to 42 s (18 atoms, 5×5×5 k-mesh, spin-polarised, light settings) on 4 vCPUs (AMD EPYC), summing to 4.6 min.", "r²SCAN single point, 8 runs (spin-polarised): from 27 s (18 atoms, 180 k-points, light settings) to 2.5 min (36 atoms, 144 k-points, light settings) on 16 vCPUs (AMD EPYC), summing to 7.8 min.", "r²SCAN relaxation, 2 runs (9 atoms, 297 k-points): 21 s (5 steps) and 35 s (6 steps) on 4 vCPUs (AMD EPYC).", "r²SCAN relaxation, 4 runs (spin-polarised): from 24 s (9 atoms, 275 k-points, 8 steps) to 48 s (18 atoms, 150 k-points, 7 steps) on 16 vCPUs (AMD EPYC), summing to 2.4 min.", "r²SCAN single point with band energies (18 atoms, 392 k-points, bands at 92 k-points, spin-polarised): 83 s on 16 vCPUs (AMD EPYC).", "r²SCAN single point with density of states (18 atoms, 80 k-points, 640-point k-mesh for the density of states, spin-polarised): 36 s on 16 vCPUs (AMD EPYC).", "r²SCAN+SOC single point with density of states (18 atoms, 80 k-points, 640-point k-mesh for the density of states): 70 s on 16 vCPUs (AMD EPYC).", "Together these used 3.9 vCPU-hours."]}}